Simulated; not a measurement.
{"formula": "Ti2CoPt2CuZn2", "space_group": "P-4m2", "property": "electric field gradients and quadrupole couplings", "method": {"name": "r²SCAN", "program": "dft", "known_error": "These runs use the DFT code's usual PAW data, as the ground state did."}, "notes": ["The gradients are for atoms at rest. Vzz is the tensor's principal value of largest size. A coupling is the size of eQVzz/h, for the isotope's tabulated quadrupole moment Q (Stone, IAEA, INDC(NDS)-0833, 2021). A site's number counts its element's sites in the structure's order.", "Spin–orbit coupling is left out, which can move the gradients at and beside Pt. In our tests it moved some heavy elements' by next to nothing, and Bi's in Bi₂Se₃ by over half.", "The gradients are those of the magnetic state, whose order, uneven filling of the orbitals or slight distortion can give a site a gradient or an asymmetry that the structure's symmetry forbids. Where it makes a site's atoms differ, the largest is given. An NQR line leaves out the hyperfine field of that order, which would split it.", "The remaining notes are on the crystal's structure and ground state.", "r²SCAN can give a metal moments that are too large, or that the real one lacks, and can choose the wrong order."], "caution": "Some of these results are doubtful; see the notes after them.", "values": {"sites": {"Ti": {"Vzz_1e21_V_per_m2": -0.54, "asymmetry": 0.75, "isotope": "49Ti", "quadrupole_coupling_size_MHz": 3.24, "highest_NQR_line_MHz": 0.653}, "Co": {"Vzz_1e21_V_per_m2": 0.08, "asymmetry": 0.0, "isotope": "59Co", "quadrupole_coupling_size_MHz": 0.784, "highest_NQR_line_MHz": 0.168}, "Pt1": {"Vzz_1e21_V_per_m2": 3.82, "asymmetry": 0.0, "Vzz_axis": "along c"}, "Pt2": {"Vzz_1e21_V_per_m2": -4.24, "asymmetry": 0.0, "Vzz_axis": "along c"}, "Cu": {"Vzz_1e21_V_per_m2": null}, "Zn": {"Vzz_1e21_V_per_m2": -0.51, "asymmetry": 0.83, "isotope": "67Zn", "quadrupole_coupling_size_MHz": 1.49, "highest_NQR_line_MHz": 0.406}}}, "structure": {"cell": {"a": 4.277, "c": 6.096}, "sites": [["Ti", "2g", 0, 0.5, 0.2447], ["Co", "1a", 0, 0, 0], ["Pt", "1b", 0.5, 0.5, 0], ["Pt", "1d", 0, 0, 0.5], ["Cu", "1c", 0.5, 0.5, 0.5], ["Zn", "2g", 0, 0.5, 0.7498]], "relaxed_in": "r²SCAN", "starting_structure": "a calculated one from the Open Quantum Materials Database"}, "ground_state": {"method": "r²SCAN", "program": "dft", "energy_above_hull_meV_per_atom": 0, "magnetic_order": "antiferromagnetic"}, "notes_on_the_results": {"notes": ["In 10²¹ V/m², Vzz comes out as +0.02 (asymmetry 0.00) at Cu. That isn't given as a value, since it changes much with the k-points.", "At Pt1, a coarser mesh of k-points changes the gradient by 8%.", "At Pt2, a coarser mesh of k-points changes the gradient by 5%.", "By Löwdin's projections in the DFT code, Pt1's d orbitals hold 9.02 electrons, and dxy + dx²−y² − (dxz + dyz)/2 − dz² is −0.04, with z along the axis of Vzz; Pt2's d orbitals hold 9.07 electrons, and dxy + dx²−y² − (dxz + dyz)/2 − dz² is +0.03, with z along the axis of Vzz. These counts move charge from anions to cations, so they compare only between sites with like neighbours, and to about 0.03 electron. A positive imbalance makes Vzz more positive, but uneven p orbitals, which aren't counted, often outweigh it.", "The gradient at Pt1 and Pt2 is what is left of large parts that cancel.", "At Ti, Co and Zn, a coarser mesh of k-points may change the gradient by up to a quarter, or by 0.04 × 10²¹ V/m² where it is small.", "We haven't compared a gradient at Pt1 and Pt2 with measurement, so the known error doesn't cover it.", "Where the asymmetry is near 1, Vzz's sign and axis say little."]}, "run_times": {"this_property": ["r²SCAN single point with electric field gradients (16 atoms, 864 k-points, spin-polarised): 1.8 min on 16 vCPUs (Intel Xeon).", "r²SCAN single point with electric field gradients on a coarser k-mesh as a check (16 atoms, 392 k-points, spin-polarised): 6.6 min on 4 vCPUs (Intel Xeon).", "r²SCAN single point (16 atoms, 384 k-points, spin-polarised): 1.7 min on 16 vCPUs (AMD EPYC).", "Together these used 83 vCPU-minutes."]}}